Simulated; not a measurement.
{"formula": "RaSr3F8", "space_group": "Pm-3m", "property": "refractive index and optical absorption", "method": {"name": "r²SCAN by independent particles, moved to HSE06's gap, without excitons, local fields, phonons or spin–orbit coupling", "program": "dft", "known_error": "In our tests on 54 crystals with direct gaps over 1.2 eV, it missed the refractive index measured below the gap by 3% on average, while Abbe numbers were about a quarter too high, and absorption near the edge was often only half the measured."}, "notes": ["The onsets rest on HSE06's gap, which is too narrow in such halides, and leave out excitons, which lower a real edge and so take back part of that error. In our tests on five, that gap lay from 1.5 eV under the measured edge of absorption to 0.3 above it.", "The remaining notes are on the crystal's structure and ground state.", "Nearly all the compounds of Ra from which the hull is built are copies of like elements' compounds, so a missing competing phase is likelier than usual.", "The gap of a halide in r²SCAN is typically 25 to 35% too narrow, by our tests.", "With spin–orbit coupling a gap in r²SCAN is usually too narrow, so it needn't be nearer the real one than the gap without."], "caution": "Some of these results are doubtful; see the notes after them.", "values": {"refractive_index_at_long_wavelengths": 1.48, "electronic_permittivity": 2.2, "refractive_index_at_589_nm": 1.49, "abbe_number": 100, "onset_of_direct_absorption_at_1_per_μm_eV": 8.54, "onset_above_band_gap_eV": 0.45, "onset_of_direct_absorption_at_10_per_μm_eV": 9.17, "direct_absorption_at_589_nm_per_μm": 0, "efficiency_of_an_ideal_solar_cell_0.5_μm_thick_by_direct_absorption_percent": 0.0}, "structure": {"cell": {"a": 5.947}, "sites": [["Ra", "1a", 0, 0, 0], ["Sr", "3c", 0, 0.5, 0.5], ["F", "8g", 0.2607, 0.2607, 0.2607]], "relaxed_in": "r²SCAN", "starting_structure": "a guess, made by putting other elements into another crystal's structure, with its cell estimated from like compounds, by learned potentials and a fit to DFT's volumes"}, "ground_state": {"method": "r²SCAN", "program": "dft", "energy_above_hull_meV_per_atom": 29, "magnetic_order": "none"}, "notes_on_the_results": {"notes": ["Every transition is moved up by 1.37 eV, which makes the least direct gap 8.54 eV, as in HSE06. The band gap in HSE06 is 8.09 eV, and without phonons nothing is absorbed between the two.", "The transition across r²SCAN's least direct gap, at Γ, is allowed: its Kane energy 2|p|²/m is 5.19 eV, as a mean over polarisations. That is summed over the 3 transitions within about 0.03 eV of the lowest.", "Up to 16 eV, the mean ε₂, smoothed by 0.1 eV, has peaks of 1.7 at 11.4 eV, 3.4 at 12.9 eV and 1.9 at 14.9 eV.", "Spin–orbit coupling, which is left out, narrows the least direct gap by 0.27 eV, and may move the onsets by as much."]}, "run_times": {"this_property": ["HSE06 single point (12 atoms, 32 k-points): 12 s on 16 vCPUs (Intel Xeon).", "r²SCAN single point with independent-particle optics, 2 runs (12 atoms, 5×5×5 k-mesh): 17 s (1 k-point for the optics, 51 empty bands) and 2.1 min (69 empty bands, k·p interpolation between the k-points) on 4 vCPUs (Intel Xeon).", "Together these used 13 vCPU-minutes."]}}